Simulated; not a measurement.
{"formula": "HfTi3P4", "space_group": "P3m1", "property": "plasma frequency and Fermi velocity", "method": {"name": "r²SCAN", "program": "The DFT code and BoltzTraP2 26.3.1", "known_error": "In our tests on 28 metals, its plasma frequencies missed the measured ones by 13% in the median and were mostly too high, most of all in the magnets Fe and FeSn, at 1.7 and 2.6 times the measured."}, "notes": ["BoltzTraP2 interpolated the bands from 1292 irreducible k-points. The sums over the Fermi surface are at 300 K, without spin–orbit coupling. The plasma frequency is Drude's, unscreened. All electrons are taken to have one mean free path λ, which isn't calculated. Correlations that make electrons heavier are left out."], "values": {"plasma_frequency_eV": 2.8, "rms_fermi_velocity_1e5_m_per_s": 3.59, "resistivity_times_mean_free_path_1e-16_ohm_m2": 24.2, "lowest_plasma_frequency_eV": 2.06, "highest_plasma_frequency_eV": 3.11, "resistivity_times_mean_free_path_along_best_axis_1e-16_ohm_m2": 20.8, "resistivity_times_mean_free_path_along_worst_axis_1e-16_ohm_m2": 36.0}, "structure": {"cell": {"a": 3.546, "c": 11.839}, "sites": [["Hf", "1a", 0, 0, 0], ["Ti", "1a", 0, 0, 0.2725], ["Ti", "1b", "1/3", "2/3", 0.4985], ["Ti", "1b", "1/3", "2/3", 0.7603], ["P", "1a", 0, 0, 0.6292], ["P", "1b", "1/3", "2/3", 0.1413], ["P", "1c", "2/3", "1/3", 0.3854], ["P", "1c", "2/3", "1/3", 0.872]], "relaxed_in": "r²SCAN", "starting_structure": "a calculated one from the Open Quantum Materials Database"}, "ground_state": {"method": "r²SCAN", "program": "dft", "energy_above_hull_meV_per_atom": 7, "magnetic_order": "none"}, "notes_on_the_results": {"notes": ["The plasma frequency is 3.11 eV in the ab plane and 2.06 along c, with a root mean square of 2.80. On their own k-mesh, these sums have 0.38 states per eV and atom at the Fermi level.", "The resistivity times λ is 20.8 × 10⁻¹⁶ Ω m² in the ab plane and 36.0 along c, with a harmonic mean of 24.2."]}, "run_times": {"this_property": ["r²SCAN single point with band energies (8 atoms, 450 k-points, bands at 77 k-points): 20 s on 4 vCPUs (AMD EPYC).", "r²SCAN single point with band energies, 6 runs (8 atoms, 450 k-points): from 11 s (bands at 182 k-points) to 40 s (bands at 1,292 k-points) on 16 vCPUs (AMD EPYC), summing to 1.9 min.", "BoltzTraP2, band interpolation and Boltzmann transport, 4 runs (8 atoms, 9 bands): from 4 s (77 irreducible k-points) to 12 s (1,292 irreducible k-points) on 4 vCPUs (AMD EPYC), summing to 25 s.", "Together these used 34 vCPU-minutes."]}}